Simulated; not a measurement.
{"fragment": "COOH", "formula": "CHO2", "face": "tetragonal MoSi₂(112)", "about": "Part of a network of reactions for the thermal atomic layer deposition of MoSi2 on itself. The slab was cut from the crystal at rev-vdW-DF2's lattice (a = 3.215, c = 7.867 Å), and is 8.3 Å thick, with its lowest 57% of atoms held and Si outermost. In rev-vdW-DF2 it had the lowest surface energy of 19 endings of 9 low-index faces that aren't polar, each in its smallest cell, at chemical potentials midway between those of the film's equilibria with its two neighbouring solids. In rev-vdW-DF2's tests of this slab with Cl, CO and an adatom, a finer k-mesh than the energies' moved an energy of adsorption by up to 0.02 eV (1.8%), a wider cell (where the site was the same) by 0.03 eV (2.3%), and more held layers by 0.09 eV (7.4%), where the percentages are of those energies' mean size. Its outer atoms shift off their symmetric places, in patterns that lie within 0.02 eV a cell of one another. The film is taken to be this form of the crystal, though it may grow in another, or be amorphous.", "method": "Plane-wave PAW DFT. rev-vdW-DF2 made the structures and vibrations, from starts that learned potentials proposed, and r²SCAN+rVV10, optB88-vdW and RPBE are single points on those structures. optB88-vdW is close kin to rev-vdW-DF2, so their agreement shows little, and RPBE has no dispersion, so it binds large fragments too weakly. A star marks what is adsorbed. Each fragment is alone in its cell on a clean face, where a film that grows is crowded and rough. Energies are electronic, with no zero-point energy unless they say so. The slab is Mo24Si60, with its lowest 48 atoms held, in a cell of 1.24 nm² by 25 Å, with a dipole correction. Its k-mesh is 2×2 shifted for structures and 3×3 for energies, which are extrapolated from a Gaussian smearing of 0.2 eV. Each energy had a search for lower electronic states. rev-vdW-DF2's also tested for a magnet, and the other methods have spin only where it found one. Free molecules and solids were relaxed in rev-vdW-DF2 too, in cells and meshes of their own, and each method has one cutoff for them and the slab. Atoms count as bonded within 1.22 times the sum of their covalent radii plus 0.1 Å, and hollows of different stacking aren't told apart. Wavenumbers are with the slab held still, so by the reduced mass the stretch of a bond to one of its atoms is too low, by up to about half where that atom is much the lighter.", "search": "The learned potential PET-MAD relaxed 112 starts, which were made by docking it at random sites. It then tried 64 changes to the lowest. Another learned potential relaxed 144 more starts. DFT relaxed 5 of the proposed structures.", "known_errors": ["Against 9 binding energies of H, O and small molecules on Ru, Rh and Ir, derived from measurements, the mean absolute error was 0.33 eV (29% of the mean size) in rev-vdW-DF2, 0.49 (43%) in r²SCAN+rVV10, 0.33 (29%) in optB88-vdW and 0.29 (25%) in RPBE. In rev-vdW-DF2, all of them were too strong. RPBE's error is mostly that of NH₃ and two alkanes, which it binds too weakly or not at all. In rev-vdW-DF2, 7 differences between them of over 0.2 eV (0.61 on average) were 25% off, and 100% had the right sign. So rev-vdW-DF2 missed our pass mark (0.2 eV and 25%, with differences under 50% off and 85% right in sign). Trends between faces are barely tested. No measured case had a halogen, a precursor or a large ligand, or was on Mo or a compound.", "A random 75 early fragments were searched again, about three times as hard and from another seed. In rev-vdW-DF2 that found a state over 0.1 eV lower (3% of a mean formation energy) in 6 of them, by at most 0.8 eV. The larger ones among them had had about 50 to 65 starts on PET-MAD, where later ones have 112."], "first_starts_that_became_something_else_on_PET-MAD": {"CO* + OH*": 11}, "formation_energy_eV": {"reaction": "2 H2O(g) + CH4(g) → COOH* + 3.5 H2(g)", "rev-vdW-DF2": 1.45, "r²SCAN+rVV10": 1.61, "optB88-vdW": 1.39, "RPBE": 2.26, "range": "0.87 eV, 52% of their mean size (0.22 eV without RPBE)", "signs": "agree"}, "in_rev-vdW-DF2": {"bonded": "O to 1 Si; C to 1 Mo and 1 Si", "bonds_to_the_slab_Å": {"O1–Si(s)": [1.75], "C2–Mo(s)": [2.23], "C2–Si(s)": [2.29]}, "own_bonds_Å": {"O1–C2": 1.32, "C2–O3": 1.31, "O3–H4": 1.0}, "bader_charge_e": -0.84, "bader_charges_e": {"O1": -1.31, "C2": 1.03, "O3": -1.09, "H4": 0.53}, "work_function_eV": {"clean": 4.58, "with_it": 4.72}, "d_band_centre_of_the_bonded_atoms_when_clean_eV": -0.28, "largest_move_of_a_slab_atom_Å": 0.24, "poses_and_their_eV_above_it_on_the_structures_mesh": [["C to 1 Si", 0.0], ["O to 1 Si; C to 1 Mo and 1 Si", 0.0], ["O to 1 Si; C to 1 Si", 0.24]], "structure_Å": "O1 0.00 0.00 1.55; C2 0.79 1.00 1.17; O3 1.24 1.63 2.22; H4 1.88 2.34 1.91; Si(s) -0.34 -0.59 -0.06; Mo(s) 1.07 1.31 -1.02"}, "run_times": ["a search for a fragment's poses with the learned potential PET-MAD (88 atoms): 916 s on 16 vCPUs (AMD EPYC).", "relaxations with a learned potential, and not DFT (88 atoms): 21 s on one shared H100.", "rev-vdW-DF2 relaxation of a slab, 6 runs (84 to 88 atoms): 23 to 208 s each on 16 vCPUs (AMD EPYC).", "rev-vdW-DF2 single point on a slab, with a search for lower electronic states, 4 runs (84 to 88 atoms): 16 to 323 s each on 16 vCPUs (AMD EPYC).", "r²SCAN+rVV10 single point on a slab, with a search for lower electronic states, 2 runs (84 to 88 atoms): 92 to 127 s each on 16 vCPUs (AMD EPYC).", "optB88-vdW single point on a slab, with a search for lower electronic states, 2 runs (84 to 88 atoms): 29 to 52 s each on 16 vCPUs (AMD EPYC).", "RPBE single point on a slab, with a search for lower electronic states, 2 runs (84 to 88 atoms): 40 to 41 s each on 16 vCPUs (AMD EPYC).", "rev-vdW-DF2 force constants of an adsorbate by finite differences in the DFT code (88 atoms): 514 s on 16 vCPUs (AMD EPYC)."]}